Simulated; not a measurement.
{"formula": "Zr3Rh2Ag", "space_group": "P4/mmm", "property": "electric field gradients and quadrupole couplings", "method": {"name": "r²SCAN", "program": "dft", "known_error": "In our tests on 74 crystals, 83 quadrupole couplings of various elements lay typically 10% from the measured ones, and within 25% four times in five, though small ones can be far off."}, "caution": "Some of these results are doubtful; see the notes after them.", "values": {"sites": null}, "structure": {"cell": {"a": 3.31, "c": 10.125}, "sites": [["Zr", "1a", 0, 0, 0], ["Zr", "2g", 0, 0, 0.3165], ["Rh", "2h", 0.5, 0.5, 0.1591], ["Ag", "1d", 0.5, 0.5, 0.5]], "relaxed_in": "r²SCAN", "starting_structure": "a calculated one from the Alexandria database"}, "ground_state": {"method": "r²SCAN", "program": "dft", "energy_above_hull_meV_per_atom": 97, "magnetic_order": "none"}, "notes_on_the_results": {"notes": ["The gradients are for atoms at rest. Vzz is the tensor's principal value of largest size, in 10²¹ V/m², and η its asymmetry. C_Q is the size of eQVzz/h, for ⁹¹Zr, which has spin 5/2 and Q = −176 mb (Stone, IAEA, INDC(NDS)-0833, 2021). A site's number counts its element's sites in the structure's order. None is given as a value, since a gradient at Zr didn't settle.", "At Zr1, Vzz = +1.25 along c and η = 0, so ⁹¹Zr has C_Q = 5.32 MHz and its highest NQR line at 1.60 MHz.", "The gradient at Zr2 didn't settle, since its Vzz of about −0.12 changes by 0.04 on a coarser mesh of k-points.", "Vzz at other sites: Rh −1.80, Ag +3.94.", "At another element's site that isn't called unsure, a coarser mesh of k-points may change the gradient by up to a quarter, or by 0.04 × 10²¹ V/m² where it is small."]}, "run_times": {"this_property": ["r²SCAN single point with electric field gradients (6 atoms, 3,528 k-points): 12 s on 16 vCPUs (AMD EPYC).", "r²SCAN single point with electric field gradients (6 atoms, 1,800 k-points): 21 s on 4 vCPUs (AMD EPYC).", "Together these used 4.6 vCPU-minutes."]}}